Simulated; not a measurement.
{"formula": "Nb2S9", "space_group": "P-1", "property": "point defect", "of": {"defect": "As on S's site", "site": ["S", "2i", 0.0087, 0.5847, 0.7934]}, "method": {"name": "HSE06 supercell at one k-point, with the atoms held where r²SCAN+rVV10 left them after a search in PBEsol, and corrected for its size", "program": "VASP 6.6.1, with our DFT code for the band gap and the permittivities, and pydefect 0.10.1 for the correction"}, "notes": ["Only the nearest neighbours are listed, so longer bonds may be left out.", "The remaining notes are on the crystal's structure and ground state.", "The gap in r²SCAN+rVV10 is typically 20 to 30% too narrow, by our tests."], "caution": "Some of these results are doubtful; see the notes after them.", "structure": {"cell": {"a": 7.793, "b": 8.143, "c": 7.886, "alpha": 98.66, "beta": 91.12, "gamma": 94.31}, "sites": [["Nb", "2i", 0.0921, 0.1371, 0.1006], ["Nb", "2i", 0.4133, 0.3958, 0.3591], ["S", "2i", 0.0087, 0.5847, 0.7934], ["S", "2i", 0.0323, 0.8592, 0.1928], ["S", "2i", 0.0916, 0.3104, 0.4102], ["S", "2i", 0.1781, 0.0031, 0.8114], ["S", "2i", 0.2301, 0.4304, 0.084], ["S", "2i", 0.3503, 0.6933, 0.4632], ["S", "2i", 0.3978, 0.0927, 0.2061], ["S", "2i", 0.4258, 0.3343, 0.6635], ["S", "2i", 0.4398, 0.7371, 0.8947]], "relaxed_in": "r²SCAN+rVV10", "starting_structure": "a guess, made by putting other elements into another crystal's structure, and relaxing or resizing it with learned potentials"}, "values": {"host_band_gap_eV": 2.04, "stable_charges": [0, -1], "further_charges_may_be_stable": true, "transition_levels": [{"charges": "0/-1", "above_valence_band_eV": 0.81, "below_conduction_band_eV": 1.23}]}, "ground_state": {"method": "r²SCAN+rVV10", "program": "our DFT code", "energy_above_hull_meV_per_atom": 26, "magnetic_order": "none"}, "notes_on_the_results": {"notes": ["Charges from +1 to −1 were calculated, in a supercell of 66 atoms whose images lie 11.2 Å apart. There, at one mean-value k-point, away from Γ, VASP relaxed ten defect structures with PBEsol, and then, with r²SCAN+rVV10, the best at each charge that the defect held. A relaxation stops, often at its first step in the second functional, once it is predicted to gain under 4 meV more in the first or 8 meV in the second, and that gain is counted. One that runs out of steps may have up to 50 meV left. The size correction (after Kumagai and Oba) uses a static permittivity of 5.3 to 9.1 by axis. Of three sites it is on the one that is lowest at a charge of −1, by 0.07 and 1.18 eV in PBEsol. Its other charges were started only there, and on another site its levels may differ. Of the nine sites that S has, only three were calculated.", "VASP then ran HSE06 on three of the defect's structures and on the perfect cell, with the atoms held. Those are the states that were stable in r²SCAN or might become so, and the hybrid hasn't tested any other charge. The valence-band top is the perfect cell's highest level, moved by r²SCAN's step from its k-point to the true top, and the gap of 2.0 eV is HSE06's by our DFT code.", "A carrier is widely spread in the hybrid. In so small a cell its exchange with itself and the size correction then make its level too deep, so that isn't settled.", "A charge of +1 isn't counted, since its last carriers are probably the band's own, which only so small a cell holds near the defect.", "As the Fermi level rises through the gap, the defect's charge seems to go from +1 to 0, then −1. (+1/0) isn't settled, and came out 0.12 eV above the valence-band top and 1.92 eV below the conduction-band bottom. (0/−1) lies 0.81 eV above the valence-band top and 1.23 eV below the conduction-band bottom.", "Counting from the valence-band top, the study from r²SCAN+rVV10's energies, in the same gap, has (0/−1) at 0.51 eV.", "At a charge of −1, it has 2 S at 2.27 Å and 1 Nb at 2.57 Å, where S had 2 S at 2.11 Å and 1 Nb at 2.48 Å. At a charge of 0, with one unpaired electron and 77% of the atoms' spin on two Nb, it has 2 S at 2.27 Å and 1 Nb at 2.60 Å, where S had 2 S at 2.11 Å and 1 Nb at 2.48 Å. At a charge of +1, it has 2 S at 2.26 Å and 1 Nb at 2.66 Å, where S had 2 S at 2.11 Å and 1 Nb at 2.48 Å, and lies 0.3 Å off the site.", "At a charge of +1, HSE06 leaves a force of 0.7 eV/Å, net of any in the perfect cell, on an atom, so that state might gain up to some tenths of an eV by relaxing. At a charge of +1 a carrier has a wide orbital, which in so small a cell gains up to 0.09 eV too much by exchange with itself, so it may be bound that much less."], "on_the_method": {"known_error": "Only two deep acceptors' levels were checked, which were 0.06 and 0.13 eV deeper than measured."}}, "run_times": {"this_property": ["Our DFT code, r²SCAN single point (22 atoms, 3×3×3 k-mesh): 8 s on 4 vCPUs (AMD EPYC).", "Our DFT code, r²SCAN single point (22 atoms, 90 k-points): 12 s on 16 vCPUs (AMD EPYC).", "Our DFT code, r²SCAN single point with band energies, 3 runs (22 atoms, 3×3×3 k-mesh): from 7 s (bands at 15 k-points) to 18 s (bands at 107 k-points) on 16 vCPUs (AMD EPYC), summing to 35 s.", "Our DFT code, HSE06 single point with band energies (22 atoms, 36 k-points, bands at 3 k-points): 4.4 min on 32 vCPUs (AMD EPYC).", "Our DFT code, r²SCAN single point with band energies (22 atoms, 48 k-points, bands at 4 k-points): 10 s on 16 vCPUs (AMD EPYC).", "Our DFT code, r²SCAN DFPT Γ-point phonons, permittivity and Born charges with their ground state (22 atoms, 48 k-points, further k-points of its own for the field's response): 2.6 min on 16 vCPUs (AMD EPYC).", "pydefect, finite-size charge corrections, 12 runs: 2 to 3 s each on 4 vCPUs (AMD EPYC), summing to 35 s.", "Its runs, timed or not, include those on the perfect crystal, and the semilocal search for the defect's structures."]}}